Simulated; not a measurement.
{"subject": "Segregation of Cu in place of Si to the Σ11 (113)[1-10] symmetric tilt boundary of CoSi2 (fluorite)", "series": ["Guests in place of Si at the Σ11 (113)[1-10] symmetric tilt boundary of CoSi2 (fluorite), in which the guest changes", "Cu in place of Si at the grain boundaries of CoSi2 (fluorite), in which the boundary changes"], "method": "Plane-wave PAW r²SCAN, at a cutoff of 510 eV, with no spin–orbit coupling, zero-point energy or entropy. The periodic cell has 180 sites and one guest for every 0.94 nm² of the boundary, 8.4 Å from its images. Its size is fixed, and its second boundary, whose atoms are held, is 12.1 Å away. The learned potential PET-MAD proposed forms at the boundary from 94 starts. r²SCAN relaxed 10 of those forms, mostly the likeliest to be lowest. The perfect crystal, in a cell of 96 sites, was searched likewise. Throughout, the perfect crystal included, the guest replaces one Si atom. It may prefer another sort of site, which isn't compared here. A guest beside a vacancy wasn't tried, and a large one may lie lower there. Relaxations ran to 0.015 eV/Å, looser than the program's default, on 4 k-points with a Gaussian smearing of 0.25 eV. Each energy is a single point on 25 k-points, at a smearing of 0.15 eV, with a search for lower electronic states, extrapolated to no smearing. In those the program solves a few k-points and interpolates to the rest, which isn't its default, and the search's trials take a coarser mesh. The other cells' meshes are about as dense. The other methods are such single points on r²SCAN's lowest structures, scaled to their own volume of CoSi2: PBEsol (390 eV, lengths × 0.9993) and RPBE (390 eV, lengths × 1.0144). Neighbours are an element's atoms up to 1.25 times as far as its nearest. A Bader charge is left out where the program warned that the basins are ill-defined. A segregation energy is a form's energy less that of the guest's lowest form in the perfect crystal, so a negative one means that the boundary binds it. Whether the guest would dissolve or precipitate isn't tested.", "known_errors": "In our tests on 6 cases in conducting compounds, twice the area moved the lowest segregation energy by 0.03 eV on average (3% of the mean size, and at most 0.05 eV), and the change in the work of separation by 0.02 eV on average (2% of the mean size, and at most 0.03 eV). Harder searches on other potentials found a form over 0.05 eV lower, in the bulk or at the boundary, in 1 of 20 random cases, and on the faces in 1 of 20. The wider cells were of NiAl, RuAl and TiN, the searches were in those, ZrN and TaN, and neither had a silicide or an antisite. ", "lab_check": "Too few measurements could be compared to pass or fail our segregation energies in conducting compounds. Against the only one, a loosely measured free energy in NiAl, r²SCAN bound the guest too strongly, by 438% of the measured size.", "clean_boundary": {"method": "r²SCAN", "crystal": "fluorite", "sigma": 11, "disorientation_deg": 50.48, "energy_J_m2": 1.024, "excess_volume_A": 0.06, "work_of_separation_J_m2": 3.26, "roomiest_hole_radius_A": 2.29, "roomiest_hole_radius_in_the_bulk_A": 2.3, "repeat_in_coincidence_cells": 2, "found_by": "A search of 2,272 trials on interatomic potentials, ranked by the learned PET-MAD, varied the grains' slide, the boundary's number of atoms and its repeat, at the crystal's composition. r²SCAN relaxed the lowest candidates, and this is the lowest of those that ended soundly, or the simplest that ties with it."}, "in_the_perfect_crystal": [{"form": "in place of Si", "r²SCAN": {"site_without_the_guest": {"neighbours": "4 Co at a mean 2.30 Å and 6 Si at a mean 2.66 Å", "Voronoi_volume_A3": 13.5}, "guest_to_neighbours_A": {"Co": [2.33, 2.33, 2.33, 2.33], "Si": [2.67, 2.67, 2.67, 2.67, 2.67, 2.67]}, "guest_Voronoi_volume_A3": 13.8, "largest_move_of_the_host_A": 0.03, "guest_Bader_charge_e": 0.09}}], "at_the_boundary": [{"form": "in place of Si, 1.1 Å from the plane (the tightest site)", "such_places_per_nm2": 2.13, "r²SCAN": {"site_without_the_guest": {"neighbours": "4 Co at a mean 2.34 Å and 6 Si at a mean 2.54 Å", "Voronoi_volume_A3": 12.1}, "guest_to_neighbours_A": {"Si": [2.25, 2.35, 2.39, 2.59, 2.69, 2.74], "Co": [2.34, 2.37, 2.51, 2.56]}, "guest_Voronoi_volume_A3": 12.2, "largest_move_of_the_host_A": 0.16, "guest_Bader_charge_e": -0.19, "segregation_energy_eV": -1.27}}, {"form": "in place of Si, 1.5 Å from the plane", "such_places_per_nm2": 2.13, "r²SCAN": {"site_without_the_guest": {"neighbours": "4 Co at a mean 2.42 Å and 6 Si at a mean 2.67 Å", "Voronoi_volume_A3": 14.2}, "guest_to_neighbours_A": {"Si": [2.41, 2.42, 2.45, 2.49, 2.72, 2.99], "Co": [2.47, 2.57, 2.61, 2.64]}, "guest_Voronoi_volume_A3": 14.0, "largest_move_of_the_host_A": 0.17, "segregation_energy_eV": -1.16}}, {"form": "in place of Si, 1.6 Å from the plane", "such_places_per_nm2": 2.13, "r²SCAN": {"site_without_the_guest": {"neighbours": "5 Co at a mean 2.37 Å and 5 Si at a mean 2.63 Å", "Voronoi_volume_A3": 12.6}, "guest_to_neighbours_A": {"Si": [2.36, 2.41, 2.6, 2.7, 2.79], "Co": [2.42, 2.42, 2.46, 2.55, 2.6]}, "guest_Voronoi_volume_A3": 12.9, "largest_move_of_the_host_A": 0.16, "segregation_energy_eV": -1.01}}, {"form": "in place of Si, 1.1 Å from the plane", "such_places_per_nm2": 2.13, "r²SCAN": {"site_without_the_guest": {"neighbours": "3 Co at a mean 2.32 Å and 6 Si at a mean 2.57 Å", "Voronoi_volume_A3": 13.5}, "guest_to_neighbours_A": {"Si": [2.21, 2.42, 2.46, 2.5, 2.68, 2.72], "Co": [2.34, 2.36, 2.62]}, "guest_Voronoi_volume_A3": 13.2, "largest_move_of_the_host_A": 0.15, "guest_Bader_charge_e": -0.22, "segregation_energy_eV": -0.98}}, {"form": "in place of Si, on the plane (the roomiest site)", "such_places_per_nm2": 2.13, "r²SCAN": {"site_without_the_guest": {"neighbours": "4 Co at a mean 2.33 Å and 6 Si at a mean 2.74 Å", "Voronoi_volume_A3": 14.8}, "guest_to_neighbours_A": {"Si": [2.43, 2.57, 2.6, 2.66, 2.8, 2.84], "Co": [2.46, 2.47, 2.57, 2.58]}, "guest_Voronoi_volume_A3": 15.3, "largest_move_of_the_host_A": 0.19, "segregation_energy_eV": -0.95}}, {"form": "in place of Si, 1.4 Å from the plane", "such_places_per_nm2": 2.13, "r²SCAN": {"site_without_the_guest": {"neighbours": "4 Co at a mean 2.41 Å and 6 Si at a mean 2.69 Å", "Voronoi_volume_A3": 14.2}, "guest_to_neighbours_A": {"Si": [2.46, 2.48, 2.49, 2.52, 2.7, 3.04], "Co": [2.47, 2.57, 2.58, 2.64]}, "guest_Voronoi_volume_A3": 14.4, "largest_move_of_the_host_A": 0.19, "segregation_energy_eV": -0.94}}], "lowest_form": {"segregation_energy_eV": {"r²SCAN": -1.27, "PBEsol": -1.22, "RPBE": -1.06}, "agreement": "The methods agree on the sign. In r²SCAN, PBEsol and RPBE the boundary binds the guest. They span 0.21 eV, or 17% of the largest."}, "cohesion": {"method": "The cell is parted at the weakest cut that was found for the clean boundary (others may be as weak) by 13 Å of vacuum, with a dipole correction, and relaxed. The change in the work of separation is the guest's energy on the faces less that in its lowest form at the boundary (Rice and Wang's measure), so a positive one strengthens it and a negative one embrittles it. This is ideal brittle parting, with no plasticity, and it matters only as far as the guest gathers there. r²SCAN relaxed 4 of the potential's forms on the faces.", "lab_check": "Too few measurements could be compared to pass or fail our changes to cohesion in conducting compounds. r²SCAN had the right sign for 0 of 2 guests that mechanical tests find to strengthen NiAl's boundaries, or for 2 of 2 with the guest left where the cut finds it. No other compound was checked.", "doubts": ["Some of these results are doubtful; see the notes after them."], "with_the_guest_in_its_lowest_form_on_or_just_under_either_face": {"form": "0.9 Å beneath the outermost plane of a face that ends in Co and Si, though open to the vacuum, with one Si site left empty 2.1 Å away", "r²SCAN": {"site_without_the_guest": {"neighbours": "2 Co at a mean 2.34 Å and 3 Si at a mean 2.51 Å"}, "guest_off_that_site_A": 2.13, "guest_to_neighbours_A": {"Si": [2.38, 2.39, 2.41, 2.49, 2.51], "Co": [2.61, 2.64, 2.65, 2.73]}, "largest_move_of_the_host_A": 0.31, "guest_Bader_charge_e": 0.02, "change_in_work_function_eV": -0.22}}, "with_the_guest_left_where_that_cut_finds_it": {"form": "in place of Si, 0.6 Å beneath the outermost plane of a face that ends in Co and Si, though open to the vacuum", "r²SCAN": {"site_without_the_guest": {"neighbours": "4 Co at a mean 2.30 Å and 4 Si at a mean 2.68 Å"}, "guest_to_neighbours_A": {"Co": [2.36, 2.37, 2.4, 2.45], "Si": [2.59, 2.63, 2.64, 2.9]}, "largest_move_of_the_host_A": 0.16, "guest_Bader_charge_e": 0.07, "change_in_work_function_eV": -0.1, "segregation_energy_eV": -0.53}, "change_in_work_of_separation_eV_per_guest": {"r²SCAN": 0.73, "PBEsol": 0.81, "RPBE": 0.6}}, "notes_on_the_results": {"doubts": ["In r²SCAN, on the faces, the cell without the guest is magnetic, which may be an artefact.", "So its faces are metastable, and the value of a guest that disturbs them is unsure by up to about 0.6 eV."]}}, "structure": {"about": "The lowest form at the boundary, relaxed in r²SCAN, in Å, from the guest outwards. The boundary is normal to z.", "cell": [[9.397, 6.233, 0.0], [-5.638, 6.233, 0.0], [0.0, 0.0, 24.167]], "atoms": "Cu 0.00 0.00 0.00; Si -0.03 -0.04 2.25; Co 1.93 0.92 -0.97; Si -1.86 -1.38 -0.39; Co -1.94 0.94 -0.97; Si 1.84 -1.49 -0.31; Co -0.08 -2.17 1.25; Co -0.02 2.55 -0.15; Si -0.01 1.37 -2.20; Si 1.71 1.73 1.17; Si -1.74 1.76 1.17; Si 0.08 -3.11 -1.18; Si 1.87 -0.25 -2.96; Si -1.89 -0.26 -2.96; Si 1.87 -1.69 2.55; Si -1.91 -1.63 2.66; Co 1.84 0.65 3.18; Si 3.75 0.27 0.03; Si -3.76 0.25 0.03; Co -1.87 0.71 3.20; Si 1.95 3.17 -1.22; Co 1.84 -2.49 -2.41; Co -1.87 -2.52 -2.39; Si -1.99 3.20 -1.21; Co -1.88 -3.68 -0.15; Si -0.02 -1.95 -3.67; Co -0.01 0.28 -4.19; Co -3.70 -2.06 1.09; Si 3.75 0.04 2.26; Si -3.75 0.04 2.26; Co -0.02 3.72 -2.40; Co 3.81 -2.05 1.10; Si 3.77 1.45 -2.19; Si 0.00 1.25 4.44; Si -3.80 1.45 -2.19; Co 1.80 4.13 1.14; Si -0.12 -4.51 1.21; Si -0.01 -3.28 3.45; Si -0.04 4.83 -0.41; Si 1.86 2.96 3.41; Si -1.90 2.99 3.42; Si -3.83 -3.06 -1.22; Si -0.01 2.59 -4.47; Si -0.03 4.61 2.64; Si 1.86 -0.44 5.20; Si -1.89 -0.44 5.20; Si 3.75 -1.95 -3.65; Si -3.74 -1.95 -3.66; Co 3.75 0.30 -4.16; Co -3.77 0.31 -4.16; Si -1.88 -4.83 -2.24; Co 1.87 -2.69 4.62; Co -1.90 -2.69 4.66; Si 1.87 0.86 -5.37; Si -1.89 0.87 -5.36; Co 5.67 0.87 -0.92; Co -5.68 0.81 -0.90; Co -0.01 3.54 4.63; Co 3.76 3.75 -2.42; Si -5.63 -1.54 -0.31; Si 3.72 1.27 4.43; Si 1.86 4.27 -3.66; Si -3.78 1.27 4.43; Si 1.86 -3.63 -4.47; Si -3.78 -3.24 3.45; Si -1.89 -3.63 -4.48; Si 5.75 1.77 1.20; Si -0.01 -0.81 -6.19; Si -0.01 -2.13 5.90; Si 5.63 -0.27 -2.97; Si -5.65 -0.26 -2.97; Si 3.75 2.60 -4.47; Si -5.64 -1.69 2.53; Co -0.01 0.12 6.42; Si -1.89 -6.15 0.04; Co -0.01 -3.06 -5.67; Co 5.63 0.72 3.21; Co -5.65 0.63 3.20; Co 1.87 3.16 -5.66; Co -1.89 3.17 -5.65; Si 1.85 6.22 2.30; Co 3.73 3.55 4.61; Si -1.88 -4.97 4.45; Si -0.01 2.43 6.71; Si 3.74 -0.81 -6.17; Si -3.78 -0.80 -6.18; Si 3.74 -2.12 5.88; Si -3.79 -2.12 5.88; Co 3.74 0.13 6.41; Si 1.87 4.10 5.90; Co -3.77 0.13 6.41; Co -3.77 -3.06 -5.65; Co -1.89 -5.94 -4.19; Si 1.87 -2.50 -6.86; Si -1.89 -2.51 -6.87; Si 5.62 -0.44 5.21; Co -1.89 -0.25 -7.44; Co 1.87 -0.26 -7.47; Si -5.65 -0.44 5.22; Si -0.01 3.72 -6.86; Si 5.63 0.87 -5.37; Si -5.65 0.86 -5.38; Si -1.89 0.71 7.59; Si 1.87 0.70 7.60; Si -1.89 -3.81 6.72; Si 3.74 2.44 6.71; Si -3.78 2.44 6.71; Si -1.90 2.03 -7.62; Si 1.88 2.02 -7.64; Si 1.87 5.41 -6.19; Si -0.02 -0.98 8.42; Co -0.01 -3.23 7.93; Si -0.01 0.30 -8.63; Co -1.89 3.02 7.89; Si 3.75 3.73 -6.86; Co 1.87 3.00 7.93; Si 0.00 -4.21 -7.64; Co -1.89 -6.11 6.42; Co -0.02 2.58 -8.86; Si 3.75 -0.97 8.41; Si -3.76 -0.97 8.41; Co -3.78 -3.22 7.89; Co 5.62 -0.26 -7.44; Co -5.65 -0.26 -7.47; Si 3.75 0.33 -8.63; Si -3.77 0.33 -8.63; Si 5.62 0.71 7.59; Si -5.65 0.70 7.60; Si 1.87 -2.66 9.11; Si -1.90 -2.66 9.11; Si 5.61 2.03 -7.63; Si -1.88 -1.32 -9.43; Co 1.87 -3.59 -8.89; Co -1.90 -3.66 -8.86; Si -0.02 3.57 9.11; Si 1.86 -1.26 -9.54; Co 1.87 -0.42 9.67; Co -1.89 -0.41 9.67; Co 3.75 2.64 -8.89; Si 1.86 5.26 8.42; Si -1.90 1.91 9.84; Si 1.87 1.87 9.90; Si -0.03 -2.99 -9.82; Si 3.75 3.57 9.12; Si -1.88 3.31 -9.79; Si 1.85 3.25 -9.82; Si 0.00 4.91 -9.43; Si -1.89 -5.94 -8.63; Si -0.01 -4.36 9.90; Si 0.06 0.15 10.84; Si -3.76 -2.92 -9.79; Si -0.14 1.52 -10.88; Co -0.08 -0.88 -10.99; Si -5.66 -1.26 -9.54; Co 5.62 -0.41 9.67; Co -5.65 -0.42 9.67; Co -0.04 2.44 11.16; Si 3.67 0.17 10.86; Si 5.62 1.91 9.84; Si -3.85 0.17 10.86; Si -3.64 1.55 -10.88; Co -3.71 -0.82 -10.95; Co 3.81 -0.82 -10.95; Si 3.87 1.55 -10.88; Si -1.87 -1.52 11.65; Co -1.92 -3.80 11.16; Si 1.86 -1.38 11.77; Si -2.02 -4.71 -10.88; Co -3.75 2.49 11.17; Co 3.77 2.49 11.18; Co -1.89 0.76 11.93; Co 1.80 5.36 -10.99; Si -0.02 -3.18 -12.05; Si -1.82 -6.08 10.84; Si 1.86 3.05 -12.05; Si 0.01 4.71 11.65; Si -1.89 3.22 -12.05; Si -3.77 -3.01 -12.05; Si -5.66 -1.38 11.77; Co 5.62 0.76 11.93"}, "run_times": ["relaxations with the learned potential PET-MAD, which propose the guest's sites, 3 runs (96 to 180 atoms): 72 to 346 s each on 16 vCPUs (AMD EPYC).", "r²SCAN relaxation, 14 runs (96 to 180 atoms): 70 to 432 s each on 8 vCPUs (AMD EPYC).", "r²SCAN single point, with a search for lower electronic states, in the DFT code, 2 runs (96 atoms): 477 to 558 s each on 8 vCPUs (AMD EPYC).", "PBEsol stresses of the perfect crystal, for its lattice, in the DFT code (3 atoms): 6 s on 16 vCPUs (AMD EPYC).", "PBEsol single point, with a search for lower electronic states, in the DFT code, 2 runs (96 atoms): 176 to 271 s each on 8 vCPUs (AMD EPYC).", "RPBE stresses of the perfect crystal, for its lattice, in the DFT code (3 atoms): 6 s on 16 vCPUs (AMD EPYC).", "RPBE single point, with a search for lower electronic states, in the DFT code, 2 runs (96 atoms): 163 to 265 s each on 8 vCPUs (AMD EPYC).", "r²SCAN single point, with a search for lower electronic states, in the DFT code, 11 runs (180 atoms): 52 to 144 s each on one H200.", "r²SCAN single point, with a search for lower electronic states, in the DFT code (180 atoms): 61 s on one H100.", "PBEsol single point, with a search for lower electronic states, in the DFT code, 5 runs (180 atoms): 21 to 41 s each on one H200.", "RPBE single point, with a search for lower electronic states, in the DFT code, 3 runs (180 atoms): 22 to 59 s each on one H200.", "r²SCAN relaxation, 2 runs (180 atoms): 27 to 28 s each on one H100.", "r²SCAN relaxation, 6 runs (180 atoms): 16 to 45 s each on one H200.", "RPBE single point, with a search for lower electronic states, in the DFT code, 2 runs (180 atoms): 41 to 42 s each on one H100."]}